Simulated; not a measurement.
{"formula": "Ba5Co5O14", "space_group": "C2", "property": "band gap", "method": {"name": "HSE06, without phonons or spin–orbit coupling", "program": "dft", "known_error": "In our tests on 44 magnetic insulators of 3d metals, HSE06 missed the measured gap, mostly an edge of absorption, by 0.7 eV on average, and was usually too wide."}, "notes": ["The least direct gap is taken within one spin.", "HSE06's band edges were sought on its k-mesh, at points where the ground state's bands lie at or near their edges, and where its own levels pointed to a narrower gap. So a place that symmetry doesn't fix is usually taken from those bands, and is only rough.", "Coordinates of k are in the reciprocal axes of the conventional cell.", "The remaining notes are on the crystal's structure and ground state.", "r²SCAN+U can choose the wrong magnetic order, or give one to a crystal that really has none.", "With a U, an order of the d orbitals can distort a crystal far more than it really does."], "caution": "The crystal's structure or ground state is in some doubt; see the notes after the results.", "structure": {"cell": {"a": 9.828, "b": 5.663, "c": 11.868, "beta": 90.02}, "sites": [["Ba", "2a", 0, 0, 0], ["Ba", "4c", 0.1661, 0.4843, 0.7713], ["Ba", "4c", 0.1678, 0.4814, 0.4195], ["Co", "2b", 0, 0.9814, 0.5], ["Co", "4c", 0.0025, 0.9827, 0.2916], ["Co", "4c", 0.1672, 0.4839, 0.1388], ["O", "4c", 0.0712, 0.2004, 0.6009], ["O", "4c", 0.0707, 0.763, 0.6019], ["O", "4c", 0.0798, 0.2315, 0.1981], ["O", "4c", 0.08, 0.7446, 0.191], ["O", "4c", 0.1485, 0.981, 0.3967], ["O", "4c", 0.1643, 0.9862, 0.8011], ["O", "4c", 0.168, 0.4636, 0.9928]], "relaxed_in": "r²SCAN+U (U = 2.3 eV on Co)", "starting_structure": "a calculated one from the Materials Project"}, "values": {"band_gap_eV": 2.47, "gap_type": "between opposite spins", "valence_top_at": "Γ", "conduction_bottom_at": "near k = (1, 0.2, 0)", "least_direct_gap_eV": 2.53, "least_direct_gap_at": "zone-boundary point k = (1, 0, 0)", "sizes_of_the_largest_moments_within_atomic_spheres_μB": {"Co": 3.0, "O": 0.52}}, "ground_state": {"method": "r²SCAN+U", "program": "dft", "energy_above_hull_meV_per_atom": 2, "band_gap_eV": 1.23, "magnetic_order": "ferrimagnetic", "kind_of_order_is_decided_in_this_method": false}, "notes_on_the_results": {"notes": ["The valence top is in the majority spin, and the conduction bottom in the other.", "The remaining notes are on the crystal's structure and ground state.", "The crystal's relaxation began in space group P-3m1 with 24 atoms in the primitive cell, and didn't keep that symmetry.", "The magnetic order is undecided, since the lowest states are too close to rank with confidence."]}, "run_times": {"this_property": ["HSE06 single point with band energies (24 atoms, 30 k-points, bands at 1 k-point, spin-polarised): 2.1 min on 16 vCPUs (AMD EPYC)."]}}